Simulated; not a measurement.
{"formula": "LuPa2O6", "space_group": "Immm", "property": "magnetic ground state among collinear orders", "method": {"name": "r²SCAN", "program": "dft", "known_error": "On compounds of Ce, Yb and the actinides in our tests, it told rightly whether a magnet has a net moment or is an antiferromagnet in 29 of 41, and gave moments to 30 of 43 that have no magnetic order. Its competing phases and elements may have used any of our builds. Put on one zero, their energies agreed within 0.13 meV per atom in nine of ten, but about one magnetic run in fifty ended in another state."}, "notes": ["The moments are spins alone, and a site's is that within a sphere whose radius is about 0.4 of its atom's shortest bond.", "The values with spin–orbit coupling rest on a further run, with no atom moved and the spins started along c. All the others leave it out.", "The polarisation is averaged over about 0.1 eV.", "Few compounds of Pa have been made, so a missing competing phase is likelier than usual.", "A partly filled 5f shell has several states in r²SCAN, and a calculation can end in one that is up to 0.1 eV per atom above the lowest, with another gap and another ranking of the magnetic orders.", "The moments on protactinium are the spins alone, without the orbital moment, which opposes the spin and is usually as large or larger. The real moments on protactinium, and their order, may be quite different, or they may vanish.", "r²SCAN can give a metal moments that are too large, or that the real one lacks, and can choose the wrong order."], "caution": "Some of these results are doubtful; see the notes after them.", "values": {"magnetic_order": "ferromagnetic", "kind_of_order_is_decided_in_this_method": true, "net_moment_μB_per_formula_unit": 1.0, "magnetisation_T": 0.1, "site_moments_μB": {"Pa": 0.39}, "spin_polarisation_at_fermi_level_percent": 97, "whole_band_gap_of_the_insulating_spin_eV": 3.81, "with_spin_orbit": {"sizes_of_spin_moments_μB": {"Pa": 0.28}, "net_spin_moment_μB_per_formula_unit": 0.75}, "without_it_on_the_same_k_points": {"sizes_of_spin_moments_μB": {"Pa": 0.39}, "net_spin_moment_μB_per_formula_unit": 1.0}, "list_of_orders": [{"order": "parallel spins", "energy_meV_per_magnetic_atom": 0}, {"order": "spins opposed in none of the Pa–Pa pairs at 3.72 Å, 1/3 at 3.83 Å and none at 5.34 Å", "energy_meV_per_magnetic_atom": 5.7}, {"order": "spins opposed in all of the Pa–Pa pairs at 3.72 Å, none at 3.83 Å and all at 5.34 Å", "energy_meV_per_magnetic_atom": 5.8}, {"order": "spins opposed in all of the Pa–Pa pairs at 3.72 Å, 1/3 at 3.83 Å and all at 5.34 Å", "energy_meV_per_magnetic_atom": 9.8}]}, "structure": {"cell": {"a": 3.829, "b": 5.369, "c": 11.34}, "sites": [["Lu", "2a", 0, 0, 0], ["Pa", "4i", 0, 0, 0.336], ["O", "4h", 0, 0.2481, 0.5], ["O", "8l", 0, 0.2508, 0.168]], "relaxed_in": "r²SCAN", "starting_structure": "a calculated one, made by putting other elements into a structure from the Materials Project or the Crystallography Open Database and relaxing it with the learned potential PET-OMat"}, "ground_state": {"method": "r²SCAN", "program": "dft", "energy_above_hull_meV_per_atom": 0}, "notes_on_the_results": {"notes": ["By their coarse meshes of k-points, the list's energies can be several meV off.", "This is the lowest state found from 11 collinear starts. The list's distances and energies, per Pa, are from rougher runs with fewer k-points, on the structure relaxed from parallel spins. With the two compared states relaxed and with the full k-points, the best other state (spins opposed in all of the pairs at 3.72 Å, none at 3.83 Å and all at 5.34 Å) lies 5.5 meV per Pa higher. The list leaves out further states, from +9.8 up.", "It is a half-metal, with its gap in the minority spin. r²SCAN puts the filled 5f levels of protactinium too high and the empty ones too low, which can close a gap, and then makes its magnetic order and spin polarisation unreliable. Such salts are usually insulators, so the real crystal may well have a gap.", "Spin–orbit coupling takes the ground state's density of states at the Fermi level from 0.33 to 0.60 per eV per atom. So large a change may come from a sharp peak, and is then unreliable."]}}